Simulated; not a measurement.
{"formula": "BaAuZn", "space_group": "C2/m", "property": "Mössbauer parameters", "of": {"nucleus": "197Au"}, "method": {"name": "r²SCAN", "program": "dft", "known_error": "Those of linear gold(I) were 11 to 38% too small, and those of square-planar gold(III) up to 1.9 mm/s off, most of all where the measured one is near zero."}, "notes": ["Spin–orbit coupling is left out, which can move the gradients at and beside Au. In our tests it moved some heavy elements' by next to nothing, and Bi's in Bi₂Se₃ by over half.", "The line was fitted to shifts from −1.47 to +2.45 mm/s, so one outside that range may be further off."], "caution": "The crystal's structure or ground state is in some doubt; see the notes after the results.", "structure": {"cell": {"a": 11.78, "b": 4.461, "c": 7.769, "beta": 126.34}, "sites": [["Ba", "4i", 0.0587, 0, 0.2972], ["Au", "4i", 0.3398, 0, 0.2905], ["Zn", "4i", 0.2944, 0, 0.9033]], "relaxed_in": "r²SCAN", "starting_structure": "a guess, made by putting other elements into a known structure and scaling its cell"}, "values": {"sites": {"Au": {"isomer_shift_mm_per_s": null, "quadrupole_splitting_mm_per_s": 2.01, "Vzz_1e21_V_per_m2": 18.7, "asymmetry": 0.3, "Vzz_axis": "at 81° to its shortest bond (to Zn)"}}}, "ground_state": {"method": "r²SCAN", "program": "dft", "energy_above_hull_meV_per_atom": 43, "magnetic_order": "none"}, "notes_on_the_results": {"notes": ["The parameters are for atoms at rest. Velocities are for the γ ray of 77.3 keV. The splitting has the sign of eQVzz, for the ground level's tabulated quadrupole moment Q of +547 mb (Stone, IAEA, INDC(NDS)-0833, 2021).", "At Au the isomer shift comes out as +5.95 mm/s.", "By Löwdin's projections in the DFT code, Au's d orbitals hold 9.73 electrons, and dxy + dx²−y² − (dxz + dyz)/2 − dz² is +0.01, with z along the axis of Vzz. These counts move charge from anions to cations, so they compare only between sites with like neighbours, and to about 0.03 electron. A positive imbalance makes Vzz more positive, but uneven p orbitals, which aren't counted, often outweigh it.", "The isomer shift is against a source in Pt, from the density at the nucleus by a straight line that is fitted to the measured shifts of 12 sites. It misses those by nearly a fifth of their range, so the shift isn't given as a value.", "The remaining notes are on the crystal's structure and ground state.", "The crystal's relaxation moved far from the starting structure.", "Another structure of this formula, one from OQMD in space group P6_3/mmc, lies 42 meV per atom below the crystal."]}, "run_times": {"this_property": ["r²SCAN single point with electric field gradients (6 atoms, 2,376 k-points): 4.0 min on 4 vCPUs (Intel Xeon).", "r²SCAN single point with electric field gradients on a coarser k-mesh as a check (6 atoms, 1,080 k-points): 40 s on 4 vCPUs (Intel Xeon).", "r²SCAN single point (6 atoms, 576 k-points): 43 s on 4 vCPUs (Intel Xeon).", "Together these used 22 vCPU-minutes."]}}